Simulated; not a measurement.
{"fragment": "SiI", "formula": "SiI", "face": "TiSi(210)", "about": "Part of a network of reactions for the thermal atomic layer deposition of TiSi on itself. The slab was cut from the crystal at rev-vdW-DF2's lattice (a = 6.520, b = 3.632, c = 4.994 Å), and is 8.2 Å thick, with its lowest 56% of atoms held and Si outermost. In rev-vdW-DF2 it had the lowest surface energy of 38 endings of 9 low-index faces that aren't polar, each in its smallest cell, at chemical potentials midway between those of the film's equilibria with its two neighbouring solids. In rev-vdW-DF2's tests of this slab with Cl, CO and an adatom, a finer k-mesh than the energies' moved an energy of adsorption by up to 0.005 eV (0.3%), a wider cell (where the site was the same) by 0.006 eV (0.4%), and more held layers by 0.03 eV (1.6%), where the percentages are of those energies' mean size.", "method": "Plane-wave PAW DFT. rev-vdW-DF2 made the structures and vibrations, from starts that learned potentials proposed, and r²SCAN+rVV10, optB88-vdW and RPBE are single points on those structures. optB88-vdW is close kin to rev-vdW-DF2, so their agreement shows little, and RPBE has no dispersion, so it binds large fragments too weakly. A star marks what is adsorbed. Each fragment is alone in its cell on a clean face, where a film that grows is crowded and rough. Energies are electronic, with no zero-point energy unless they say so. The slab is Ti32Si32, with its lowest 36 atoms held, in a cell of 0.97 nm² by 25 Å, with a dipole correction. Its k-mesh is 2×2 shifted for structures and 3×3 shifted for energies, which are extrapolated from a Gaussian smearing of 0.2 eV. Each energy had a search for lower electronic states. rev-vdW-DF2's also tested for a magnet, and the other methods have spin only where it found one. Free molecules and solids were relaxed in rev-vdW-DF2 too, in cells and meshes of their own, and each method has one cutoff for them and the slab. Atoms count as bonded within 1.22 times the sum of their covalent radii plus 0.1 Å, and hollows of different stacking aren't told apart. Wavenumbers are with the slab held still, so by the reduced mass the stretch of a bond to one of its atoms is too low, by up to about half where that atom is much the lighter.", "search": "The learned potential PET-MAD relaxed 40 starts, which were made by docking it at random sites. It then tried 16 changes to the lowest. Another learned potential relaxed 48 more starts. DFT relaxed 5 of the proposed structures.", "known_errors": ["Against 9 binding energies of H, O and small molecules on Ru, Rh and Ir, derived from measurements, the mean absolute error was 0.33 eV (29% of the mean size) in rev-vdW-DF2, 0.49 (43%) in r²SCAN+rVV10, 0.33 (29%) in optB88-vdW and 0.29 (25%) in RPBE. In rev-vdW-DF2, all of them were too strong. RPBE's error is mostly that of NH₃ and two alkanes, which it binds too weakly or not at all. In rev-vdW-DF2, 7 differences between them of over 0.2 eV (0.61 on average) were 25% off, and 100% had the right sign. So rev-vdW-DF2 missed our pass mark (0.2 eV and 25%, with differences under 50% off and 85% right in sign). Trends between faces are barely tested. No measured case had a halogen, a precursor or a large ligand, or was on Mo or a compound.", "A random 75 early fragments were searched again, about three times as hard and from another seed. In rev-vdW-DF2 that found a state over 0.1 eV lower (3% of a mean formation energy) in 6 of them, by at most 0.8 eV. The larger ones among them had had about 50 to 65 starts on PET-MAD, where later ones have 112."], "first_starts_that_became_something_else_on_PET-MAD": {"I* + Si*": 10}, "formation_energy_eV": {"reaction": "SiH4(g) + HI(g) → SiI* + 2.5 H2(g)", "rev-vdW-DF2": -1.38, "r²SCAN+rVV10": -1.2, "optB88-vdW": -1.29, "RPBE": -0.62, "range": "0.76 eV, 68% of their mean size (0.18 eV without RPBE)", "signs": "agree"}, "in_rev-vdW-DF2": {"bonded": "Si to 1 Si and 2 Ti; I to 1 Ti", "bonds_to_the_slab_Å": {"Si1–Si(s)": [2.47], "Si1–Ti(s)": [2.52, 2.66], "I2–Ti(s)": [2.85]}, "own_bonds_Å": {"Si1–I2": 2.74}, "bader_charge_e": -0.57, "bader_charges_e": {"Si1": -0.15, "I2": -0.42}, "work_function_eV": {"clean": 4.59, "with_it": 4.77}, "d_band_centre_of_the_bonded_atoms_when_clean_eV": 1.03, "largest_move_of_a_slab_atom_Å": 0.25, "wavenumbers_cm-1": "34 50 86 159 185 273", "poses_and_their_eV_above_it_on_the_structures_mesh": [["Si to 1 Si and 2 Ti; I to 1 Ti", 0.0], ["Si to 1 Si and 2 Ti; I to 1 Ti", 0.02], ["Si to 1 Si and 2 Ti; I to 1 Ti", 0.11], ["Si to 1 Si and 2 Ti; I to 1 Ti", 0.41], ["Si to 1 Si and 2 Ti", 0.46]], "structure_Å": "Si1 0.00 0.00 1.20; I2 -0.06 -2.41 2.49; Si(s) -0.88 -1.00 -0.88; Ti(s) 1.47 0.21 -0.84; Ti(s) -1.48 1.57 -0.35; Ti(s) 0.77 -2.78 -0.21"}, "run_times": ["a search for a fragment's poses with the learned potential PET-MAD (66 atoms): 89 s on 16 vCPUs (AMD EPYC).", "relaxations with a learned potential, and not DFT (66 atoms): 3 s on one shared H100.", "rev-vdW-DF2 relaxation of a slab, 6 runs (64 to 66 atoms): 48 to 148 s each on 16 vCPUs (AMD EPYC, Intel Xeon).", "rev-vdW-DF2 single point on a slab, with a search for lower electronic states, 3 runs (64 to 66 atoms): 60 to 227 s each on 16 vCPUs (AMD EPYC, Intel Xeon).", "r²SCAN+rVV10 single point on a slab, with a search for lower electronic states, 2 runs (64 to 66 atoms): 197 to 346 s each on 16 vCPUs (Intel Xeon).", "optB88-vdW single point on a slab, with a search for lower electronic states, 2 runs (64 to 66 atoms): 34 to 72 s each on 16 vCPUs (Intel Xeon).", "RPBE single point on a slab, with a search for lower electronic states, 2 runs (64 to 66 atoms): 25 to 32 s each on 16 vCPUs (AMD EPYC, Intel Xeon).", "rev-vdW-DF2 force constants of an adsorbate by finite differences in the DFT code (66 atoms): 112 s on 16 vCPUs (AMD EPYC)."]}